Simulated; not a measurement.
{"formula": "V6MoRu", "space_group": "Amm2", "property": "Mössbauer parameters", "of": {"nucleus": "99Ru"}, "method": {"name": "r²SCAN", "program": "dft", "known_error": "In our tests its isomer shifts missed 11 measured ones by 0.06 mm/s on average, of a range of 1.9."}, "notes": ["The parameters are for atoms at rest. Velocities are for the γ ray of 89.4 keV. The coupling is eQVzz, for the excited level's tabulated quadrupole moment Q of +231 mb (Stone, IAEA, INDC(NDS)-0833, 2021).", "The isomer shift is against Ru metal, from the density at the nucleus by a straight line that is fitted to the measured shifts of 11 sites. Four of those are complex ions, which we calculated in salts of our own choice. We haven't compared this nucleus's calculated couplings with measured ones."], "structure": {"cell": {"a": 4.32, "b": 8.291, "c": 6.021}, "sites": [["V", "2a", 0, 0, 0], ["V", "2b", 0.5, 0, 0.2459], ["V", "4d", 0, 0.2462, 0.2477], ["V", "4e", 0.5, 0.2466, 0.9978], ["Mo", "2a", 0, 0, 0.4946], ["Ru", "2b", 0.5, 0, 0.7528]], "relaxed_in": "r²SCAN", "starting_structure": "a calculated one from the Alexandria database"}, "values": {"sites": {"Ru": {"isomer_shift_mm_per_s": 0.28, "quadrupole_coupling_mm_per_s": 0.14, "Vzz_1e21_V_per_m2": 1.77, "asymmetry": 0.8, "Vzz_axis": "along b"}}}, "ground_state": {"method": "r²SCAN", "program": "dft", "energy_above_hull_meV_per_atom": 36, "magnetic_order": "none"}, "notes_on_the_results": {"notes": ["By Löwdin's projections, Ru's d orbitals hold 7.32 electrons, and dxy + dx²−y² − (dxz + dyz)/2 − dz² is −0.04, with z along the axis of Vzz. These counts move charge from anions to cations, so they compare only between sites with like neighbours, and to about 0.03 electron. A positive imbalance makes Vzz more positive, but uneven p orbitals, which aren't counted, often outweigh it.", "The remaining notes are on the crystal's structure and ground state.", "Another structure of this formula, one from OQMD in space group P4/mmm, lies 20 meV per atom below the crystal."]}, "run_times": {"this_property": ["r²SCAN single point with electric field gradients, 2 runs (8 atoms): 19 s (1,728 k-points) and 62 s (3,840 k-points) on 16 vCPUs.", "r²SCAN single point (8 atoms, 768 k-points): 48 s on 4 vCPUs (AMD EPYC).", "Together these used 25 vCPU-minutes."]}}